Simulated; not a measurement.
{"formula": "Pd2AuZn5", "space_group": "I4/mmm", "property": "orbital make-up of the electronic states", "method": {"name": "r²SCAN, with Löwdin's projections of the states", "program": "our DFT code", "known_error": "In our tests on 61 crystals, our DFT code and VASP agreed within 0.05 eV on a centre and 1 point on a share nine times in ten, but another choice of orbitals often changes a share by 10 to 60% of itself, and typically moves a centre by 0.1 eV, or by 0.3 for an early metal's d and 0.7 for a metal's p."}, "notes": ["Our DFT code projects the states on free atoms' orbitals, made orthogonal by Löwdin's method, and our own script averages over energy, so counts and shares are approximate.", "A shell's centre is the mean energy of the middle 80% of its filled states, over all its element's atoms, and its marks are the means around their 10% and 90% points. Its count includes its share of the bonds, so a formally empty shell has one too.", "In our tests against measurement (in arXiv:1505.05245 and arXiv:2007.11150), r²SCAN put the d states of Zn and Cd 1.6 to 3.2 eV too high.", "Energies are from the Fermi level, and states are counted down to −12 eV, or −17 for Zn 3d. A shell may have gaps between its marks, so its centre is a mean and needn't be a level. Weight in a distant band can pull a mark far out, and the centre too.", "Densities of states are of both spins, and are converged to about 5%, except beside narrow peaks and in dips. Those at the Fermi level are averaged over about 0.1 eV, so beside a steep edge they take in its tail.", "These states are calculated without spin–orbit coupling, which would split Au 5d."], "caution": "Some of these results are doubtful; see the notes after them.", "structure": {"cell": {"a": 4.085, "c": 13.89}, "sites": [["Pd", "4e", 0, 0, 0.2507], ["Au", "2a", 0, 0, 0], ["Zn", "2b", 0, 0, 0.5], ["Zn", "8g", 0, 0.5, 0.131]], "relaxed_in": "r²SCAN", "starting_structure": "a calculated one from the Alexandria database"}, "values": {"filled_shells": {"Pd 4d": {"electrons_per_atom": 9.6, "centre_eV": -3.31, "lower_mark_eV": -5.5, "upper_mark_eV": -1.9}, "Au 5d": {"electrons_per_atom": 9.8, "centre_eV": -5.34, "lower_mark_eV": -7.4, "upper_mark_eV": -4.0}, "Zn 3d": {"electrons_per_atom": 10.0, "centre_eV": -7.72, "lower_mark_eV": -8.3, "upper_mark_eV": -7.0}}, "states_at_the_fermi_level_per_eV_per_atom": 0.29, "mean_states_per_eV_per_atom_in_ranges_from_the_fermi_level": {"−1.5 to 0 eV": 0.3, "−0.3 to 0 eV": 0.28, "0 to 0.3 eV": 0.26, "0 to 1.5 eV": 0.24}, "shares_at_the_fermi_level_percent": {"Pd 4d": 21, "Au 5d": 2, "Zn 3d": 1, "the rest": 76}, "states_at_the_fermi_level_per_eV_per_atom_of_its_element": {"Pd 4d": 0.24, "Au 5d": 0.056, "Zn 3d": 0.006}}, "ground_state": {"method": "r²SCAN", "program": "our DFT code", "energy_above_hull_meV_per_atom": 36, "magnetic_order": "none"}, "notes_on_the_results": {"notes": ["Within 1.5 eV of the Fermi level the density of states, per eV and atom and averaged over about 0.1 eV, is highest (0.33) at the lower end of that range. Within 1.5 eV of the Fermi level it is lowest (0.19) at the upper end of that range.", "The rest of the states lies in shells that aren't named, such as most elements' outer s, or in no orbital, as between the atoms. At the Fermi level it is so large that the named shells are a poor description. Most metals' empty p shells aren't projected on, so their neighbours' counts and shares take in part of that weight."]}, "run_times": {"this_property": ["Our DFT code, r²SCAN single point with density of states (8 atoms, 9×9×9 k-mesh, 17×17×17 k-mesh for the density of states): 18 s on 16 vCPUs (AMD EPYC)."]}}